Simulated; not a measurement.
{"material": "amorphous Sc₀.₇Hf₀.₃O₁.₆₅ on monolayer WS₂", "family": "amorphous insulators on monolayer channels", "design": {"channel": "WS2", "host": "Sc", "guest": "Hf", "share": 0.3, "nitrogen": 0}, "what": "one periodic stack of partly crystallised Sc₀.₇Hf₀.₃O₁.₆₅ and monolayer WS₂, with two interfaces", "formula": "Hf13Sc30W12H8O75S24", "method": "A stack is periodic, with one perfect trigonal prismatic sheet of 12 formula units between the two faces of a film of the insulator. The film was melted and quenched alone by the learned potential PET-MAD, with every mass set to 25 u, and four hydrogens on each face, which extra anions balance (two H₂O in an oxide). Restraints kept it within 21 Å, the anions apart, and each hydrogen on an anion near its face. That potential, with D3's dispersion, laid the sheet on the film and set the stack's height. Then r²SCAN+rVV10 relaxed its atoms for up to about eight steps at Γ, and r²SCAN at one other k-point lined up the sheet and the film's middle by the potentials at their atoms. The insulator's edges are medians over 6 cells of the glass alone, which PET-MAD quenched and r²SCAN relaxed. They are from PBE0 with 1/ε∞ of exact exchange, in one snapshot of PET-MAD's zero-point and 300 K vibrations. The sheet is cut from the 2H crystal, as r²SCAN+rVV10 relaxes that. Its edges are the free sheet's in HSE06, each moved as spin–orbit coupling moves r²SCAN's. The code is our DFT code, but for the crystal, the spin–orbit shifts and the glass's ε∞, which are VASP's.", "check_against_measurements": {"summary": "This method failed its check, against 20 barriers for holes by photoemission on MoS₂ and WS₂ of one or more layers. A change of insulator was 1.31 eV off (root mean square), where 0.5 was allowed and predicting no change gives 1.28. The values were 1.0 eV off, and the worst, one each of TiO₂ and ZnO, 2.5 eV. Three changes of channel on silica were 0.95 eV off, against 0.57. Six conduction edges by internal photoemission were from 0.4 eV too low to 1.4 eV too high. These figures are from before hydrogen was tethered to the anions in the melt. The channel's gap, which the barrier for electrons subtracts, is unchecked, as are the density, the permittivity and the bonds.", "properties": {}}, "caveats": ["The barriers rest on the dipoles of the film's faces, which the potential and the assumed amount of hydrogen set, and the standard errors leave that out. The potential feels no long-range field, and nothing keeps a film unpolarised. So a stack's barriers are for the film's middle, between faces whose own can differ by 2 eV. An insulator that is grown on a sheet may meet it quite differently, and its screening of the sheet's gap isn't included.", "A stack has a gap if r²SCAN gives it over 0.3 eV at its one k-point. The others are averaged in, and the mean is unsound if they are the majority.", "By our own rule, a cell is partly crystallised if its cations' strongest Bragg peak is over half a perfect crystal's. Glassy ones have 0.15 to 0.4 of it, and some lie between.", "The hybrid's gaps of these glasses can miss those of real films by about 2 eV either way. Silica's is 9.9 eV against a measured 8.9 (Afanas'ev and Stesmans, 2000).", "The quick quench leaves defects in some films, such as molecules of water, or silicon with under four anions."], "this_stack": {"electron_barrier_ev": 2.548, "hole_barrier_ev": 1.327, "r2scan_gap_at_one_k_point_ev": 2.267}, "mean_of_all_stacks": {"electron_barrier_ev": 2.224, "hole_barrier_ev": 1.654, "percent_with_a_gap": 100.0}, "partly_crystallised": true, "strongest_bragg_peak_of_the_cations": 0.696, "closest_pair_across_without_hydrogen": {"atoms": "S–Sc", "angstrom": 2.89}, "hydrogens_on_no_anion": 0, "oxygens_with_two_or_more_hydrogens": 0, "quench_ps": 14.1, "structure_from_learned_potential": {"lattice_angstrom": [[10.97, 0.0, 0.0], [-5.485, 9.5, 0.0], [0.0, 0.0, 22.976]], "sites_fractional": [["W", 0.1745, 0.6538, 0.0687], ["S", 0.8393, 0.3189, 0.0013], ["S", 0.841, 0.3215, 0.1373], ["W", 0.339, 0.9862, 0.0702], ["S", 0.0065, 0.6532, 0.0007], ["S", 0.0083, 0.6541, 0.1357], ["W", 0.1695, 0.1496, 0.0694], ["S", 0.8394, 0.8199, 0.0008], ["S", 0.8384, 0.8176, 0.1358], ["W", 0.3393, 0.4899, 0.0692], ["S", 0.006, 0.1528, 0.0008], ["S", 0.006, 0.1536, 0.1374], ["W", 0.5061, 0.8198, 0.0699], ["S", 0.1728, 0.4867, 0.0007], ["S", 0.1728, 0.4869, 0.1371], ["W", 0.5091, 0.32, 0.0691], ["S", 0.1723, 0.9851, 0.0019], ["S", 0.171, 0.986, 0.1382], ["W", 0.6713, 0.6517, 0.0688], ["S", 0.3397, 0.3205, 0.0034], ["S", 0.3383, 0.3194, 0.1343], ["W", 0.8393, 0.9862, 0.0692], ["S", 0.5058, 0.6542, 0.001], ["S", 0.5057, 0.6524, 0.1378], ["W", 0.6733, 0.1528, 0.0701], ["S", 0.3407, 0.8216, 0.0014], ["S", 0.3392, 0.8196, 0.1379], ["W", 0.8392, 0.4863, 0.0688], ["S", 0.507, 0.1519, 0.0024], ["S", 0.5061, 0.1541, 0.138], ["W", 0.0063, 0.8197, 0.069], ["S", 0.673, 0.4859, 0.0006], ["S", 0.6727, 0.4868, 0.137], ["W", 0.0069, 0.3203, 0.0689], ["S", 0.673, 0.9866, 0.0018], ["S", 0.6738, 0.986, 0.1381], ["Sc", 0.7141, 0.8608, 0.7676], ["Sc", 0.3113, 0.3383, 0.6222], ["Sc", 0.676, 0.5134, 0.5609], ["O", 0.0124, 0.3629, 0.4004], ["Sc", 0.1952, 0.8662, 0.7036], ["O", 0.8069, 0.0999, 0.6439], ["O", 0.6289, 0.9811, 0.7504], ["Sc", 0.7331, 0.5525, 0.3171], ["Hf", 0.0207, 0.1946, 0.5485], ["O", 0.9821, 0.7648, 0.7431], ["O", 0.8459, 0.1506, 0.3307], ["O", 0.4893, 0.7662, 0.2873], ["O", 0.1724, 0.6838, 0.7395], ["O", 0.8968, 0.965, 0.5712], ["O", 0.4748, 0.7977, 0.5159], ["O", 0.8506, 0.404, 0.8279], ["O", 0.6822, 0.636, 0.4952], ["Hf", 0.7347, 0.2591, 0.5257], ["Sc", 0.6879, 0.1867, 0.3427], ["O", 0.5678, 0.834, 0.6244], ["Sc", 0.6826, 0.9366, 0.5512], ["O", 0.3656, 0.9281, 0.6516], ["O", 0.078, 0.481, 0.2829], ["O", 0.3454, 0.2524, 0.4378], ["O", 0.9445, 0.3291, 0.5736], ["Sc", 0.3879, 0.4694, 0.7635], ["O", 0.8147, 0.1268, 0.5113], ["O", 0.1884, 0.9601, 0.3837], ["O", 0.8832, 0.9413, 0.3772], ["O", 0.9218, 0.7341, 0.3362], ["Sc", 0.8553, 0.6703, 0.6737], ["Sc", 0.1447, 0.0781, 0.4405], ["O", 0.527, 0.4394, 0.3512], ["Hf", 0.3492, 0.5782, 0.5356], ["Hf", 0.832, 0.0866, 0.4218], ["O", 0.3777, 0.3657, 0.2613], ["Sc", 0.4018, 0.8685, 0.3196], ["O", 0.6518, 0.5409, 0.6504], ["O", 0.8206, 0.834, 0.8352], ["O", 0.6171, 0.9616, 0.3738], ["O", 0.6619, 0.665, 0.2712], ["Sc", 0.5434, 0.4672, 0.4393], ["O", 0.2153, 0.8072, 0.2826], ["O", 0.4005, 0.565, 0.451], ["Hf", 0.0456, 0.635, 0.3029], ["O", 0.7261, 0.3572, 0.6028], ["O", 0.7288, 0.8924, 0.466], ["O", 0.356, 0.5051, 0.6744], ["O", 0.2374, 0.9982, 0.767], ["O", 0.0983, 0.1959, 0.6344], ["Sc", 0.1978, 0.8274, 0.44], ["O", 0.6506, 0.2035, 0.6982], ["Hf", 0.0432, 0.5668, 0.561], ["O", 0.0572, 0.9064, 0.6466], ["Hf", 0.0243, 0.2351, 0.8022], ["Sc", 0.2362, 0.2729, 0.8946], ["Sc", 0.3235, 0.2895, 0.3471], ["Sc", 0.5838, 0.3382, 0.6741], ["O", 0.8274, 0.13, 0.8349], ["O", 0.0663, 0.6278, 0.3924], ["Sc", 0.0323, 0.9429, 0.3219], ["O", 0.1708, 0.0828, 0.5321], ["O", 0.1223, 0.1543, 0.3387], ["O", 0.1835, 0.4151, 0.7587], ["Sc", 0.0314, 0.9193, 0.805], ["O", 0.7733, 0.8098, 0.6851], ["Sc", 0.4673, 0.5708, 0.2983], ["O", 0.4859, 0.5373, 0.5765], ["O", 0.0214, 0.5163, 0.6486], ["Hf", 0.7192, 0.1884, 0.7867], ["O", 0.5455, 0.182, 0.8161], ["O", 0.8933, 0.6618, 0.5845], ["O", 0.3913, 0.3735, 0.8383], ["Sc", 0.5598, 0.663, 0.6589], ["Sc", 0.3709, 0.8766, 0.5655], ["O", 0.7323, 0.2236, 0.4309], ["Sc", 0.0519, 0.3099, 0.3233], ["O", 0.7847, 0.3919, 0.3325], ["O", 0.2721, 0.4435, 0.3493], ["Hf", 0.9336, 0.0143, 0.6644], ["O", 0.4344, 0.2592, 0.6054], ["Sc", 0.5774, 0.0012, 0.6669], ["O", 0.546, 0.6694, 0.752], ["O", 0.1655, 0.56, 0.4948], ["O", 0.6254, 0.707, 0.3786], ["Sc", 0.1992, 0.5537, 0.6896], ["O", 0.1375, 0.1338, 0.8284], ["O", 0.8934, 0.9408, 0.2599], ["Sc", 0.5264, 0.7865, 0.43], ["Hf", 0.0291, 0.8758, 0.5586], ["O", 0.0012, 0.8498, 0.4684], ["O", 0.9439, 0.0283, 0.7513], ["Hf", 0.8084, 0.7554, 0.4287], ["O", 0.816, 0.4857, 0.7157], ["O", 0.3194, 0.1269, 0.8925], ["O", 0.3526, 0.9895, 0.4929], ["O", 0.1055, 0.3325, 0.8766], ["O", 0.5048, 0.0831, 0.295], ["O", 0.0175, 0.7379, 0.8488], ["O", 0.3365, 0.7692, 0.3992], ["O", 0.5849, 0.0655, 0.5675], ["O", 0.0243, 0.157, 0.4605], ["O", 0.756, 0.552, 0.4094], ["O", 0.8774, 0.4686, 0.5026], ["Hf", 0.8542, 0.3166, 0.6593], ["O", 0.8744, 0.5758, 0.2467], ["Sc", 0.8769, 0.4486, 0.4146], ["O", 0.2198, 0.3634, 0.5485], ["Sc", 0.7064, 0.857, 0.3109], ["O", 0.1507, 0.7824, 0.5425], ["Sc", 0.972, 0.5892, 0.7791], ["Hf", 0.3728, 0.1845, 0.8041], ["O", 0.4231, 0.3116, 0.7289], ["O", 0.5891, 0.3411, 0.5011], ["O", 0.2603, 0.6464, 0.5986], ["O", 0.9111, 0.2857, 0.7386], ["Sc", 0.2053, 0.5388, 0.4111], ["Sc", 0.3916, 0.1772, 0.5201], ["H", 0.8545, 0.49, 0.2272], ["H", 0.8713, 0.8793, 0.2265], ["H", 0.3321, 0.3325, 0.2242], ["H", 0.4764, 0.1113, 0.2602], ["H", 0.8553, 0.3992, 0.8696], ["H", 0.0392, 0.7286, 0.8885], ["H", 0.396, 0.1301, 0.9143], ["H", 0.7887, 0.7533, 0.8601]]}, "structure_after_r2scan": {"lattice_angstrom": [[10.97, 0.0, 0.0], [-5.485, 9.5, 0.0], [0.0, 0.0, 22.976]], "sites_fractional": [["W", 0.2079, 0.6155, 0.0685], ["S", 0.8747, 0.2819, 0.9993], ["S", 0.8737, 0.2812, 0.1364], ["W", 0.3734, 0.9479, 0.0682], ["S", 0.0412, 0.6151, 0.9998], ["S", 0.0412, 0.6147, 0.1364], ["W", 0.2064, 0.114, 0.0678], ["S", 0.8734, 0.7809, 0.9997], ["S", 0.8731, 0.7815, 0.1362], ["W", 0.3745, 0.4498, 0.0694], ["S", 0.0408, 0.1157, 0.9992], ["S", 0.0405, 0.1147, 0.1363], ["W", 0.5407, 0.782, 0.0685], ["S", 0.2087, 0.4492, 0.0005], ["S", 0.2066, 0.4482, 0.1373], ["W", 0.541, 0.2811, 0.0671], ["S", 0.2057, 0.9462, 0.0002], ["S", 0.2068, 0.9484, 0.1368], ["W", 0.7067, 0.6148, 0.0683], ["S", 0.3733, 0.2848, 0.0006], ["S", 0.3744, 0.2797, 0.1356], ["W", 0.8736, 0.9481, 0.0678], ["S", 0.5402, 0.6153, 0.0002], ["S", 0.5411, 0.6159, 0.1373], ["W", 0.7076, 0.1149, 0.0676], ["S", 0.374, 0.7816, 0.0], ["S", 0.3741, 0.7822, 0.137], ["W", 0.8742, 0.4481, 0.0679], ["S", 0.5401, 0.1136, 0.9991], ["S", 0.5409, 0.1153, 0.1359], ["W", 0.04, 0.7809, 0.0686], ["S", 0.7081, 0.449, 0.9993], ["S", 0.7053, 0.4463, 0.1356], ["W", 0.0408, 0.2819, 0.0681], ["S", 0.7068, 0.9476, 0.9995], ["S", 0.7077, 0.9489, 0.1365], ["Sc", 0.7069, 0.8744, 0.7689], ["Sc", 0.3023, 0.3496, 0.625], ["Sc", 0.6627, 0.5256, 0.5619], ["O", 0.0022, 0.3749, 0.4004], ["Sc", 0.1838, 0.8747, 0.7027], ["O", 0.7973, 0.1102, 0.6419], ["O", 0.6211, 0.9937, 0.7495], ["Sc", 0.7222, 0.5634, 0.3174], ["Hf", 0.0136, 0.2075, 0.5498], ["O", 0.9732, 0.7742, 0.7432], ["O", 0.8363, 0.163, 0.3308], ["O", 0.4799, 0.7776, 0.287], ["O", 0.163, 0.6939, 0.7404], ["O", 0.8868, 0.9755, 0.5713], ["O", 0.465, 0.8091, 0.5165], ["O", 0.8489, 0.4132, 0.8291], ["O", 0.6734, 0.6478, 0.4946], ["Hf", 0.7226, 0.2712, 0.5257], ["Sc", 0.6786, 0.1997, 0.3428], ["O", 0.5596, 0.8455, 0.6243], ["Sc", 0.6756, 0.9513, 0.5515], ["O", 0.3549, 0.9372, 0.6509], ["O", 0.069, 0.4984, 0.2825], ["O", 0.3336, 0.2653, 0.4381], ["O", 0.9422, 0.3441, 0.5761], ["Sc", 0.3788, 0.4823, 0.7654], ["O", 0.808, 0.1437, 0.5119], ["O", 0.1761, 0.9773, 0.3836], ["O", 0.8779, 0.9589, 0.3783], ["O", 0.909, 0.7478, 0.3388], ["Sc", 0.8451, 0.6782, 0.6745], ["Sc", 0.1342, 0.0872, 0.445], ["O", 0.5142, 0.4496, 0.3499], ["Hf", 0.3407, 0.5888, 0.5361], ["Hf", 0.8251, 0.102, 0.4226], ["O", 0.3654, 0.3811, 0.2587], ["Sc", 0.3954, 0.8812, 0.321], ["O", 0.6417, 0.552, 0.6522], ["O", 0.815, 0.8449, 0.836], ["O", 0.6074, 0.9716, 0.3726], ["O", 0.651, 0.6749, 0.2712], ["Sc", 0.5331, 0.4784, 0.439], ["O", 0.2081, 0.8212, 0.2842], ["O", 0.3937, 0.5769, 0.4514], ["Hf", 0.037, 0.6516, 0.3039], ["O", 0.7178, 0.3706, 0.6029], ["O", 0.7204, 0.9073, 0.4662], ["O", 0.3469, 0.5181, 0.6766], ["O", 0.2276, 0.0085, 0.7653], ["O", 0.0897, 0.2061, 0.6359], ["Sc", 0.1869, 0.8409, 0.4396], ["O", 0.6423, 0.2147, 0.6975], ["Hf", 0.0348, 0.5764, 0.5616], ["O", 0.046, 0.9161, 0.6469], ["Hf", 0.0142, 0.2429, 0.8018], ["Sc", 0.2244, 0.2742, 0.8954], ["Sc", 0.3095, 0.3002, 0.3471], ["Sc", 0.5753, 0.3502, 0.6751], ["O", 0.8155, 0.1372, 0.8337], ["O", 0.0567, 0.6404, 0.393], ["Sc", 0.0219, 0.9599, 0.322], ["O", 0.16, 0.0937, 0.5342], ["O", 0.1117, 0.1728, 0.3262], ["O", 0.1735, 0.4264, 0.7608], ["Sc", 0.0245, 0.9287, 0.8049], ["O", 0.7642, 0.8205, 0.6865], ["Sc", 0.4562, 0.5822, 0.2991], ["O", 0.478, 0.5504, 0.5781], ["O", 0.0092, 0.5327, 0.6499], ["Hf", 0.7102, 0.1995, 0.7855], ["O", 0.5364, 0.1947, 0.8147], ["O", 0.8799, 0.6728, 0.5847], ["O", 0.3797, 0.3804, 0.8399], ["Sc", 0.5511, 0.6755, 0.6607], ["Sc", 0.36, 0.8872, 0.5651], ["O", 0.7218, 0.2358, 0.4304], ["Sc", 0.041, 0.3251, 0.322], ["O", 0.7778, 0.4056, 0.3312], ["O", 0.2609, 0.4559, 0.3496], ["Hf", 0.9229, 0.0239, 0.6644], ["O", 0.4286, 0.2749, 0.6055], ["Sc", 0.5674, 0.0119, 0.6665], ["O", 0.5382, 0.6824, 0.754], ["O", 0.1572, 0.569, 0.4955], ["O", 0.6183, 0.7202, 0.3785], ["Sc", 0.1881, 0.564, 0.6901], ["O", 0.1303, 0.1438, 0.8272], ["O", 0.8755, 0.9366, 0.2579], ["Sc", 0.5176, 0.7983, 0.431], ["Hf", 0.0162, 0.883, 0.5596], ["O", 0.9926, 0.8616, 0.4691], ["O", 0.9357, 0.0396, 0.7514], ["Hf", 0.8003, 0.7673, 0.4277], ["O", 0.8036, 0.494, 0.7182], ["O", 0.3027, 0.1223, 0.8901], ["O", 0.3388, 0.0027, 0.4922], ["O", 0.0909, 0.3319, 0.8785], ["O", 0.4918, 0.0955, 0.2976], ["O", 0.0128, 0.7494, 0.8487], ["O", 0.3274, 0.7814, 0.4], ["O", 0.5736, 0.0774, 0.5671], ["O", 0.0169, 0.1706, 0.461], ["O", 0.7441, 0.5611, 0.409], ["O", 0.8698, 0.4774, 0.5027], ["Hf", 0.8455, 0.3281, 0.6589], ["O", 0.8703, 0.5975, 0.2455], ["Sc", 0.8671, 0.4606, 0.4148], ["O", 0.2136, 0.3738, 0.5501], ["Sc", 0.6953, 0.871, 0.3119], ["O", 0.1402, 0.7923, 0.5428], ["Sc", 0.9637, 0.599, 0.7797], ["Hf", 0.3624, 0.1948, 0.8024], ["O", 0.4114, 0.3235, 0.7286], ["O", 0.5795, 0.3531, 0.5011], ["O", 0.2497, 0.6546, 0.5993], ["O", 0.9029, 0.2951, 0.7373], ["Sc", 0.1963, 0.551, 0.4117], ["Sc", 0.3815, 0.1912, 0.521], ["H", 0.8507, 0.5093, 0.2284], ["H", 0.8386, 0.8478, 0.2374], ["H", 0.2895, 0.3458, 0.2311], ["H", 0.4544, 0.1247, 0.2661], ["H", 0.876, 0.4014, 0.8677], ["H", 0.0357, 0.7397, 0.8882], ["H", 0.3805, 0.121, 0.9091], ["H", 0.7827, 0.7593, 0.8577]]}, "definitions": "The barrier for holes is the channel's valence edge less the insulator's, and that for electrons is the insulator's conduction edge less the channel's. By our own rule, the glass's valence edge passes over one filled level for every 20 anions, which in oxides usually puts it 0.2 to 0.7 eV under the highest, and with nitrogen can put it further. Its conduction edge passes over up to as many empty levels that are spread over fewer than ten atoms.", "run_times": ["r²SCAN and HSE06 on the channel in our DFT code, 2 runs (3 to 12 atoms): 22 to 28 s each on 16 vCPUs (AMD EPYC, Intel Xeon).", "melt, quench and vibrations of the glass with PET-MAD, 6 runs (106 atoms): 2,144 to 2,496 s each on 4 vCPUs (AMD EPYC).", "r²SCAN relaxation of the glass in our DFT code, 6 runs (106 atoms): 123 to 432 s each on 16 vCPUs (AMD EPYC).", "levels of the glass in our DFT code, once with HSE06 and twice with dielectric-dependent PBE0, 6 runs (106 atoms): 331 to 593 s each on 16 vCPUs (AMD EPYC).", "melt and quench of the film with PET-MAD, 16 runs (126 atoms): 1,085 to 2,797 s each on 4 vCPUs (AMD EPYC, Intel Xeon).", "relaxation of the sheet on the film with PET-MAD and D3, 16 runs (162 atoms): 327 to 798 s each on 4 vCPUs (AMD EPYC, Intel Xeon).", "r²SCAN+rVV10 relaxation of the stack in our DFT code, 16 runs (162 atoms): 75 to 151 s each on 16 vCPUs (AMD EPYC, Intel Xeon)."]}